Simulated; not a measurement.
{"formula": "CsYBeSe3", "space_group": "Cmcm", "property": "orbital make-up of the electronic states", "method": {"name": "r²SCAN+rVV10, with Löwdin's projections of the states", "program": "our DFT code", "known_error": "In our tests on 61 crystals, our DFT code and VASP agreed within 0.05 eV on a centre and 1 point on a share nine times in ten, but another choice of orbitals often changes a share by 10 to 60% of itself, and typically moves a centre by 0.1 eV, or by 0.3 for an early metal's d and 0.7 for a metal's p."}, "notes": ["Our DFT code projects the states on free atoms' orbitals, made orthogonal by Löwdin's method, and our own script averages over energy, so counts and shares are approximate.", "A shell's centre is the mean energy of the middle 80% of its filled states, over all its element's atoms, and its marks are the means around their 10% and 90% points. Its count includes its share of the bonds, so a formally empty shell has one too.", "Energies are from the valence-band top, and states are counted down to −17 eV. A shell may have gaps between its marks, so its centre is a mean and needn't be a level. Weight in a distant band can pull a mark far out, and the centre too.", "The shares of the highest filled and the lowest empty state are means over any states that are degenerate with them. Those within 0.3 eV can differ, since a flatter band nearby can outweigh that state.", "The rest of the states lies in shells that aren't named, such as most elements' outer s, or in no orbital, as between the atoms. Most metals' empty p shells aren't projected on, so their neighbours' counts and shares take in part of that weight.", "The empty d shell of Cs isn't projected on, so the other atoms' shares take in part of that weight.", "The d shell of Y is wide enough to take in part of the neighbours' states, so its weight in the filled states can be too high.", "These states are calculated without spin–orbit coupling, which would split Cs 5p and Se 4p.", "The remaining notes are on the crystal's structure and ground state.", "The gap in r²SCAN+rVV10 is typically 20 to 30% too narrow, by our tests."], "structure": {"cell": {"a": 4.027, "b": 15.787, "c": 10.791}, "sites": [["Cs", "4c", 0, 0.2633, 0.25], ["Y", "4a", 0, 0, 0], ["Be", "4c", 0, 0.5421, 0.25], ["Se", "4c", 0, 0.9526, 0.25], ["Se", "8f", 0, 0.3839, 0.5743]], "relaxed_in": "r²SCAN+rVV10", "starting_structure": "a calculated one, made by putting other elements into a structure from the Materials Project or the Crystallography Open Database and relaxing it with the learned potential PET-OMat"}, "values": {"filled_shells": {"Cs 5p": {"electrons_per_atom": 6.0, "centre_eV": -7.96, "lower_mark_eV": -8.3, "upper_mark_eV": -7.7}, "Y 4d": {"electrons_per_atom": 1.8, "centre_eV": null, "lower_mark_eV": null, "upper_mark_eV": -1.1}, "Se 4p": {"electrons_per_atom": 4.7, "centre_eV": -1.85, "lower_mark_eV": -3.6, "upper_mark_eV": -0.6}}, "shares_within_0.3_eV_of_the_valence_band_top_percent": {"Se 4p": 96, "Y 4d": 2, "the rest": 2}, "shares_within_0.3_eV_of_the_conduction_band_bottom_percent": {"Y 4d": 66, "Se 4p": 10, "the rest": 24}, "shares_of_the_highest_filled_state_percent": {"Se 4p": 98, "the rest": 2}, "shares_of_the_lowest_empty_state_percent": {"Y 4d": 65, "Se 4p": 8, "the rest": 27}}, "ground_state": {"method": "r²SCAN+rVV10", "program": "our DFT code", "energy_above_hull_meV_per_atom": 18, "magnetic_order": "none"}, "notes_on_the_results": {"notes": ["Part of Y 4d lies far down, among the s bands, which pull its lower mark down to −11.1 eV, and can pull its centre too, which comes out at −3.03 eV, so neither is given as a value.", "The highest energy at which Cs 5p holds most of the states is −7.54 eV, and the next band begins 2.80 eV above that."]}, "run_times": {"this_property": ["Our DFT code, r²SCAN+rVV10 single point with density of states (12 atoms, 147 k-points, 1,176-point k-mesh for the density of states): 35 s on 16 vCPUs (AMD EPYC)."]}}